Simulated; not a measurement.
{"subject": "Diffusion of one Pt adatom at a B step (with a triangular microfacet) of Rh(111)", "series": ["Adatoms at a B step (with a triangular microfacet) of Rh(111), in which the adatom changes", "Pt adatoms at a B step (with a triangular microfacet) of metals' close-packed faces, in which the substrate's metal changes"], "substrate": "The cell has Rh₉₆ and one adatom, in 10.69 × 12.54 Å at 90°, and is 24.7 Å high. It was cut from the fcc crystal (a = 3.780 Å in PBEsol), with close-packed rows along x, and its lowest 48 atoms are held. The slab is the vicinal (3 3 2) face, whose straight steps have no kinks and lie only five or six rows apart. The clean slab was relaxed in each semilocal method, also from one random shake, which found nothing lower by over 0.02 eV. No other reconstruction was tried, whatever the real face does.", "method": {"PBEsol": "Plane-wave PAW in the DFT code, with a cutoff of 420 eV (the middle of a smooth one), 3 × 3 k-points centred on Γ, Gaussian smearing of 0.15 eV extrapolated to zero, and a dipole correction. Sites and saddles were run without spin, unless a test of each found a lower magnetic state. Each site and saddle is converged to 0.03 eV/Å on DFT's own forces, and each saddle's DFT curvature along its path is negative or nearly zero, unless a doubt says otherwise. Forces had an SCF tolerance of 1e-6 eV an atom, which is looser than the default. Each energy had the default, and the program's search for lower electronic states. In a magnetic slab that search keeps the order of the slab's moments.", "r²SCAN+rVV10": "Converged in the same way at its own lattice constant (+0.2%), with a cutoff of 570 eV. Its points began at PBEsol's, and it had no search of its own for other sites or paths.", "RPBE": "Converged in the same way at its own lattice constant (+1.9%), with a cutoff of 420 eV. Its points began at PBEsol's, and it had no search of its own for other sites or paths.", "search": "The learned potential PET-MAD-S v1.6.0, corrected to this case's 29 PBEsol points, proposed the structures. From 19 unlike places it found 7 sites and traced 4 paths between sites, and 3 exchanges with one surface atom, of which DFT followed the lowest if it came within about 0.6 eV of the hops. Every energy here is DFT's, but which sites a saddle joins, and the stability of each point in other directions, rest on that corrected potential.", "left_out": "The energies have no zero-point or thermal part, and no spin–orbit coupling. The cell is neutral, and the surface has no defects but those named."}, "known_errors": ["Against 5 measured barriers along steps, r²SCAN+rVV10's median error is 35% (0.27 eV), and against 10 measured Ehrlich–Schwoebel barriers it is 0.15 eV (120% of their mean size), with 0.68 eV the worst. PBEsol's are 39% and 136%, and RPBE's 30% and 98%. Always guessing the median measured value would err by 18% and 0.05 eV (44%), so both miss our marks. It was noticed afterwards that one measured descent probably counts from a trap at the step's brink. Counted so, r²SCAN+rVV10's median error falls to 0.10 eV (85%), which still misses. Real steps have kinks, at which descent can be easier. On flat faces, mostly of metals, r²SCAN+rVV10's barriers have a median error of 26% against 87 measurements, which misses our mark of 20%.", "Against 26 measured adsorption energies of metal atoms, nearly all on metals, r²SCAN+rVV10's median error is 26% (0.53 eV; always guessing the measured median gives 15%), and it binds too strongly in 21. That misses our mark of 10%.", "A harder search from other starts, begun on another potential, was made for 7 random cases of this sort (1 slower one had not ended, and may do worse). It changed none of 27 barriers by over 0.03 eV, and 1 more had a value in only one of the searches. Rearranged structures are only met by chance, and it met one over 0.1 eV below the usual search's lowest in none of those cases.", "In 4 random cases at steps, one more layer with a finer k-mesh and more vacuum changed barriers by a mean of 0.02 eV (4% of their mean size) and at most 0.05 eV, and adsorption energies by a mean of 0.01 eV (1% or less of their mean size) and at most 0.01 eV. It changed one case's Ehrlich–Schwoebel barriers by more, from +0.09 to -0.06 eV by a hop, and from -0.07 to -0.16 by exchange. Wider terraces weren't tried. "], "meanings": "An adsorption energy is from the clean slab and the free atom, and is negative where the atom binds. The terrace's hop runs along the step, between the first and second rows behind the edge's own. A barrier for descending counts from the lowest site at the brink, or from the terrace's if the brink has none. An Ehrlich–Schwoebel barrier is the descent's saddle less that of the terrace's hop. In an exchange the adatom takes the place of an atom of the edge, and pushes it out to the step's foot. Exchange on the terrace and along the foot isn't covered, though on some (100) faces it is the terrace's easier move.", "doubts": ["Some of these results are doubtful; see the notes after them."], "energies_eV": {"barrier for hopping on the terrace": {"PBEsol": 0.215, "r²SCAN+rVV10": 0.218, "RPBE": 0.196}, "barrier for hopping along the step's foot": {"PBEsol": 0.837, "r²SCAN+rVV10": 0.802, "RPBE": 0.708}, "barrier for descending by a hop": {"PBEsol": 0.557, "r²SCAN+rVV10": 0.528, "RPBE": 0.449}, "Ehrlich–Schwoebel barrier, by a hop": {"PBEsol": 0.339, "r²SCAN+rVV10": 0.356, "RPBE": 0.23}, "barrier for descending by exchange": {"PBEsol": 0.455, "r²SCAN+rVV10": 0.361, "RPBE": 0.474}, "Ehrlich–Schwoebel barrier, by exchange": {"PBEsol": 0.237, "r²SCAN+rVV10": 0.189, "RPBE": 0.256}, "energy at the step's foot, from the terrace": {"PBEsol": -1.059, "r²SCAN+rVV10": -1.013, "RPBE": -0.765}, "adsorption energy at the step's foot": {"PBEsol": -6.234, "r²SCAN+rVV10": -5.953, "RPBE": -4.77}}, "agreement_between_methods": ["The barrier for hopping along the step's foot spans 0.129 eV among these 3 methods, or 16% of their mean size.", "The adsorption energy at the step's foot spans 1.464 eV among these 3 methods, or 26% of their mean size.", "Of descent by a hop and descent by exchange, descent by a hop is lower in RPBE, while descent by exchange is lower in PBEsol and r²SCAN+rVV10.", "They agree on the sign of each energy that more than one of them gives."], "rates_per_second": {"about": "At 25, 100, 250 and 400 °C, for crossing one copy of that saddle from the site that its barrier counts from, by transition-state theory with no tunnelling or recrossing. Every method takes PBEsol's prefactors, which treat the adatom alone, on a held slab, as a quantum harmonic oscillator. The prefactors haven't been checked against measurements, and an error of 0.1 eV in a barrier changes a rate 49-fold at 25 °C and 5.6-fold at 400 °C.", "hopping on the terrace": {"prefactor": "1.5e12, 1.5e12, 1.5e12, 1.5e12 (from vibrations of 1.8, 2.1 and 4.5 THz at the site, and 2.5 and 4.4 THz across the saddle)", "PBEsol": "3.5e8, 1.9e9, 1.3e10, 3.7e10", "r²SCAN+rVV10": "3.1e8, 1.7e9, 1.2e10, 3.5e10", "RPBE": "7.3e8, 3.4e9, 1.9e10, 5.1e10", "fastest_over_slowest": "2.4, 2, 1.6, 1.5"}, "hopping along the step's foot": {"prefactor": "1.6e12, 1.6e12, 1.6e12, 1.6e12 (from vibrations of 1.8, 3.0 and 4.0 THz at the site, and 3.4 and 3.9 THz across the saddle)", "PBEsol": "1.1e-2, 7.8e0, 1.4e4, 8.5e5", "r²SCAN+rVV10": "4.3e-2, 2.3e1, 2.9e4, 1.5e6", "RPBE": "1.7e0, 4.3e2, 2.4e5, 7.8e6", "fastest_over_slowest": "1.5e2, 55, 17, 9.2"}, "descending by a hop": {"prefactor": "1.3e12, 1.3e12, 1.3e12, 1.3e12 (from vibrations of 1.8, 1.9 and 4.5 THz at the site, and 2.8 and 4.4 THz across the saddle)", "PBEsol": "5.1e2, 4.0e4, 5.7e6, 9.0e7", "r²SCAN+rVV10": "1.6e3, 9.8e4, 1.1e7, 1.5e8", "RPBE": "3.4e4, 1.1e6, 6.3e7, 5.8e8", "fastest_over_slowest": "67, 29, 11, 6.4"}, "descending by exchange": {"prefactor": "1.5e12, 1.5e12, 1.5e12, 1.5e12 (assumed to be that for hopping on the terrace, so these rates may be tenfold off or more)", "PBEsol": "3.0e4, 1.1e6, 6.2e7, 5.9e8", "r²SCAN+rVV10": "1.2e6, 2.0e7, 5.0e8, 3.0e9", "RPBE": "1.5e4, 5.9e5, 4.1e7, 4.2e8", "fastest_over_slowest": "81, 34, 12, 7"}}, "sites_and_saddles_in_PBEsol": {"terrace site": {"nearest_neighbours_A": "2 Rh at 2.52, 1 Rh at 2.54", "distance_beyond_the_edge's_row_A": -2.94, "height_over_the_edge's_row_A": 2.05, "most_displaced_atom_of_the_slab": "Rh, by 0.05 Å", "adatom's_Bader_charge_e": -0.22, "adatom's_Hirshfeld_moment_muB": 0.0, "change_in_the_work_function_eV": -0.17, "atoms_around_the_adatom_A": "Pt 0.00 0.00 0.00; Rh -1.38 1.05 -1.83; Rh 1.38 1.05 -1.83; Rh 0.00 -1.24 -2.21; Rh 0.00 3.25 -1.49; Rh -2.69 -1.22 -2.24; Rh 2.69 -1.22 -2.24"}, "saddle on the terrace": {"energy_over_the_terrace_site_eV": 0.215, "nearest_neighbours_A": "2 Rh at 2.46", "distance_beyond_the_edge's_row_A": -3.38, "height_over_the_edge's_row_A": 2.05, "most_displaced_atom_of_the_slab": "Rh, by 0.09 Å", "adatom's_Bader_charge_e": -0.22, "adatom's_Hirshfeld_moment_muB": 0.0, "change_in_the_work_function_eV": -0.15, "adatom's_rough_share_of_the_motion_along_the_path": 0.96, "atoms_around_the_adatom_A": "Pt 0.00 0.00 0.00; Rh -0.73 -0.84 -2.19; Rh 0.69 1.55 -1.79; Rh 1.96 -0.77 -2.10; Rh -1.99 1.44 -1.73; Rh -0.69 3.71 -1.42; Rh 0.66 -3.08 -2.56; Rh 3.34 1.47 -1.78; Rh -3.38 -0.78 -2.16"}, "site at the brink": {"energy_over_the_terrace_site_eV": -0.002, "nearest_neighbours_A": "2 Rh at 2.52, 1 Rh at 2.54", "distance_beyond_the_edge's_row_A": -0.67, "height_over_the_edge's_row_A": 2.03, "most_displaced_atom_of_the_slab": "Rh, by 0.05 Å", "adatom's_Bader_charge_e": -0.25, "adatom's_Hirshfeld_moment_muB": 0.0, "change_in_the_work_function_eV": -0.1, "atoms_around_the_adatom_A": "Pt 0.00 0.00 0.00; Rh 1.37 1.03 -1.85; Rh -1.37 1.03 -1.85; Rh 0.00 -1.23 -2.22; Rh 2.68 -1.21 -2.23; Rh -2.68 -1.21 -2.23"}, "saddle of the descent by a hop": {"energy_over_the_terrace_site_eV": 0.555, "nearest_neighbours_A": "2 Rh at 2.41", "distance_beyond_the_edge's_row_A": 1.18, "height_over_the_edge's_row_A": 1.57, "most_displaced_atom_of_the_slab": "Rh, by 0.13 Å", "adatom's_Bader_charge_e": -0.24, "adatom's_Hirshfeld_moment_muB": 0.0, "change_in_the_work_function_eV": -0.03, "adatom's_rough_share_of_the_motion_along_the_path": 0.99, "atoms_around_the_adatom_A": "Pt 0.00 0.00 0.00; Rh -1.46 -0.87 -1.71; Rh 1.46 -0.86 -1.71; Rh 0.00 0.37 -3.59; Rh 0.00 -3.08 -2.09; Rh -1.33 2.65 -3.28; Rh 1.34 2.65 -3.28"}, "saddle of the descent by exchange": {"energy_over_the_terrace_site_eV": 0.453, "nearest_neighbours_A": "1 Rh at 2.44, 2 Rh at 2.52", "distance_beyond_the_edge's_row_A": -0.87, "height_over_the_edge's_row_A": 1.61, "most_displaced_atom_of_the_slab": "Rh, by 0.87 Å", "adatom's_Bader_charge_e": -0.27, "adatom's_Hirshfeld_moment_muB": 0.0, "change_in_the_work_function_eV": -0.04, "adatom's_rough_share_of_the_motion_along_the_path": 0.28, "atoms_around_the_adatom_A": "Pt 0.00 0.00 0.00; Rh 0.00 2.01 -1.38; Rh 1.40 -1.14 -1.76; Rh -1.40 -1.14 -1.76; Rh 2.58 1.16 -1.42; Rh -2.58 1.16 -1.42; Rh 0.00 0.12 -3.67; Rh 0.00 -3.34 -2.16"}, "site at the step's foot": {"energy_over_the_terrace_site_eV": -1.059, "nearest_neighbours_A": "1 Rh at 2.56, 2 Rh at 2.63, 2 Rh at 2.64", "distance_beyond_the_edge's_row_A": 2.32, "height_over_the_edge's_row_A": -0.01, "most_displaced_atom_of_the_slab": "Rh, by 0.09 Å", "adatom's_Bader_charge_e": -0.26, "adatom's_Hirshfeld_moment_muB": 0.0, "change_in_the_work_function_eV": 0.03, "atoms_around_the_adatom_A": "Pt 0.00 0.00 0.00; Rh 0.00 -1.06 -2.33; Rh 1.35 1.25 -1.88; Rh -1.35 1.25 -1.88; Rh 1.34 -2.24 -0.37; Rh -1.34 -2.24 -0.37; Rh 2.69 -1.02 -2.26; Rh -2.69 -1.02 -2.26; Rh 0.00 3.51 -1.51"}, "saddle along the step's foot": {"energy_over_the_terrace_site_eV": -0.222, "nearest_neighbours_A": "1 Rh at 2.44, 1 Rh at 2.45, 2 Rh at 2.79", "distance_beyond_the_edge's_row_A": 2.28, "height_over_the_edge's_row_A": 0.03, "most_displaced_atom_of_the_slab": "Rh, by 0.18 Å", "adatom's_Bader_charge_e": -0.23, "adatom's_Hirshfeld_moment_muB": 0.0, "change_in_the_work_function_eV": 0.01, "adatom's_rough_share_of_the_motion_along_the_path": 0.96, "atoms_around_the_adatom_A": "Pt 0.00 0.00 0.00; Rh 0.00 -2.41 -0.37; Rh 0.00 1.38 -2.03; Rh 1.33 -0.98 -2.25; Rh -1.33 -0.98 -2.25; Rh 2.67 -2.25 -0.39; Rh -2.67 -2.25 -0.39; Rh 2.67 1.30 -1.94; Rh -2.68 1.30 -1.94; Rh 1.35 3.56 -1.56; Rh -1.35 3.56 -1.56"}}, "clean_surface": {"work_function_eV": {"PBEsol": 5.09, "r²SCAN+rVV10": 5.02, "RPBE": 4.78}, "largest_Hirshfeld_moment_of_an_atom_muB": {"PBEsol": 0.0, "r²SCAN+rVV10": 0.73, "RPBE": 0.0}}, "free_atom": {"moment_muB": {"PBEsol": 2.0, "r²SCAN+rVV10": 2.0, "RPBE": 2.0}, "has_fractional_occupations_in": ["PBEsol"]}, "notes_on_the_results": {"doubts": ["The clean slab is magnetic in r²SCAN+rVV10 (up to 0.73 μB on an atom), but not in PBEsol and RPBE. That magnetism may be an error of the functional, which its values then carry."]}, "run_times": ["r²SCAN+rVV10 relaxation of a bulk metal in the DFT code (1 atoms): 9 s on 8 vCPUs (AMD EPYC).", "r²SCAN+rVV10 relaxation of a clean slab (96 atoms): 7,066 s on 16 vCPUs (AMD EPYC).", "PBEsol relaxation of a bulk metal in the DFT code (1 atoms): 8 s on 8 vCPUs (AMD EPYC).", "PBEsol relaxation of a clean slab, 2 runs (96 atoms): 196 to 647 s each on 16 vCPUs (AMD EPYC).", "search for sites and paths on the learned potential PET-MAD-S v1.6.0 (97 atoms): 310 s on 8 vCPUs (Intel Xeon).", "PBEsol single points that steer the search in the DFT code, 7 runs (97 atoms): 104 to 431 s each on 16 vCPUs (AMD EPYC, AMD EPYC 9755, Intel Xeon).", "search for sites and paths on the learned potential PET-MAD-S v1.6.0, corrected to the DFT points so far, 3 runs (97 atoms): 284 to 438 s each on 8 vCPUs (AMD EPYC).", "PBEsol points that settle a minimum, and its search for lower states, in the DFT code, 4 runs (97 atoms): 504 to 864 s each on 16 vCPUs (AMD EPYC, Intel Xeon).", "PBEsol points that settle a saddle, and its search for lower states, in the DFT code, 4 runs (97 atoms): 496 to 1,044 s each on 16 vCPUs (AMD EPYC, Intel Xeon).", "PBEsol single point of a clean slab, with the search for lower states, in the DFT code (96 atoms): 812 s on 16 vCPUs (AMD EPYC).", "PBEsol states of a free atom in the DFT code (1 atoms): 16 s on 8 vCPUs (AMD EPYC).", "PBEsol single points for the adatom's vibrations in the DFT code, 6 runs (97 atoms): 434 to 488 s each on 16 vCPUs (AMD EPYC 9755).", "r²SCAN+rVV10 single point of a clean slab, with the search for lower states, in the DFT code (96 atoms): 4,561 s on 16 vCPUs (Intel Xeon).", "r²SCAN+rVV10 states of a free atom in the DFT code (1 atoms): 323 s on 8 vCPUs (AMD EPYC).", "r²SCAN+rVV10 points that settle a minimum, and its search for lower states, in the DFT code, 3 runs (97 atoms): 1,002 to 1,853 s each on 32 vCPUs (AMD EPYC, Intel Xeon).", "r²SCAN+rVV10 points that settle a saddle, and its search for lower states, in the DFT code, 4 runs (97 atoms): 1,052 to 4,481 s each on 32 vCPUs (AMD EPYC, Intel Xeon).", "RPBE relaxation of a bulk metal in the DFT code (1 atoms): 8 s on 8 vCPUs (AMD EPYC).", "RPBE relaxation of a clean slab, 2 runs (96 atoms): 241 to 549 s each on 16 vCPUs (AMD EPYC).", "RPBE single point of a clean slab, with the search for lower states, in the DFT code (96 atoms): 771 s on 16 vCPUs (AMD EPYC).", "RPBE states of a free atom in the DFT code (1 atoms): 24 s on 8 vCPUs (AMD EPYC).", "RPBE points that settle a minimum, and its search for lower states, in the DFT code, 3 runs (97 atoms): 603 to 673 s each on 16 vCPUs (AMD EPYC, Intel Xeon).", "RPBE points that settle a saddle, and its search for lower states, in the DFT code, 4 runs (97 atoms): 649 to 2,624 s each on 16 vCPUs (AMD EPYC, Intel Xeon)."]}